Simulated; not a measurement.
{"formula": "BaS2", "space_group": "I4/mcm", "property": "Bader charges", "method": {"name": "r²SCAN+rVV10, with Bader's analysis of the density", "program": "our DFT code", "known_error": "In our tests on over 100 crystals, our DFT code's and VASP's mean charges of an element differed by 0.01 e in the median, and by about 0.3 e at most, in perchlorates, where our DFT code's match a calculation with all the electrons."}, "notes": ["A Bader charge is not an oxidation state: in a salt it's usually smaller, and in an alloy it also counts how the atoms share the space.", "Our own script averages the atoms' charges, and gives any maximum of the density on a bond between two like atoms of a non-metal or metalloid to those atoms.", "The remaining notes are on the crystal's structure and ground state.", "The gap in r²SCAN+rVV10 is typically 20 to 30% too narrow, by our tests."], "structure": {"cell": {"a": 6.332, "c": 8.158}, "sites": [["Ba", "4a", 0, 0, 0.25], ["S", "8h", 0.1179, 0.6179, 0]], "relaxed_in": "r²SCAN+rVV10", "starting_structure": "a calculated one from the Alexandria database"}, "values": {"mean_charges_e": {"Ba": 1.47, "S": -0.73}, "mean_basin_volumes_Å3": {"Ba": 26.3, "S": 27.7}}, "ground_state": {"method": "r²SCAN+rVV10", "program": "our DFT code", "energy_above_hull_meV_per_atom": 25, "magnetic_order": "none"}, "notes_on_the_results": {"notes": ["The remaining notes are on the crystal's structure and ground state.", "Another structure of this formula, a measured one (COD 2106695) in space group C2/c, lies 19 meV per atom below the crystal."]}, "run_times": {"this_property": ["Our DFT code, r²SCAN+rVV10 single point with Bader charges (6 atoms, 6×6×6 k-mesh): 6 s on 4 vCPUs (AMD EPYC)."]}}